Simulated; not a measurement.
{"formula": "MgTe", "space_group": "P6_3/mmc", "property": "band gap", "method": {"name": "HSE06, without phonons or spin–orbit coupling, but for the values that name the coupling", "program": "dft", "known_error": "In our tests on 150 semiconductors to which it gave 1 to 4 eV, HSE06 missed the measured gap by 0.3 eV on average, and was up to about 1 eV too narrow in ionic ones."}, "notes": ["The change that spin–orbit coupling makes to the gap is from HSE06 made self-consistent with it.", "In our tests on 16 gaps under 4 eV, HSE06 with the coupling was 0.2 eV narrower than measured on average, and it can be 1 eV narrower in an ionic crystal.", "The remaining notes are on the crystal's structure and ground state.", "A crystal with this formula and space group has been made, but this one began from another, predicted structure, and needn't have the same arrangement of atoms."], "caution": "The crystal's structure or ground state is in some doubt; see the notes after the results.", "values": {"band_gap_eV": 1.56, "gap_type": "indirect", "valence_top_at": "Γ", "conduction_bottom_at": "M", "least_direct_gap_eV": 2.17, "least_direct_gap_at": "M", "band_gap_with_spin_orbit_eV": 1.28, "least_direct_gap_with_spin_orbit_eV": 2.03}, "measured": ["Measured on MgTe (phase not stated): band gap 3.49 eV.", "Measured on MgTe (F-43m): band gap 3.6 eV.", "Measured on MgTe (zincblende, F-43m): band gap 3.4 eV (direct, low temperature).", "Measured on MgTe (F-43m): band gap 3.5 eV (quoted in the Experimental column of Table 1)."], "structure": {"cell": {"a": 4.192, "c": 13.668}, "sites": [["Mg", "4f", "1/3", "2/3", 0.6247], ["Te", "2a", 0, 0, 0], ["Te", "2c", "1/3", "2/3", 0.25]], "relaxed_in": "r²SCAN+rVV10", "starting_structure": "a calculated one from the Open Quantum Materials Database"}, "ground_state": {"method": "r²SCAN+rVV10", "program": "dft", "energy_above_hull_meV_per_atom": 27, "band_gap_eV": 1.44, "band_gap_with_spin_orbit_eV": 1.18, "magnetic_order": "none"}, "notes_on_the_results": {"notes": ["The remaining notes are on the crystal's structure and ground state.", "The crystal lies 27 meV per atom above another structure of this formula, a measured one (COD 1538744) in space group P6_3mc."]}, "run_times": {"this_property": ["HSE06 single point with band energies (8 atoms, 98 k-points, bands at 2 k-points): 60 s on 16 vCPUs (Intel Xeon).", "HSE06 single point (8 atoms, 32 k-points): 8 s on 16 vCPUs (AMD EPYC).", "HSE06+SOC single point (8 atoms, 32 k-points): 44 s on 16 vCPUs (AMD EPYC).", "Together these used 30 vCPU-minutes."]}}